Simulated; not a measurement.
{"material": "amorphous Si₇₃B₁₆Al₁₁ oxide", "family": "silicate glasses and oxynitrides", "design": {"base": "Si", "second": "Al", "second_percent": 11, "third": "B", "third_percent": 16, "fourth": null, "fourth_percent": 0, "nitrogen": 0}, "nominal_atomic_percent": {"Al": 3.84, "B": 5.58, "O": 65.1, "Si": 25.48}, "method": "One cell of this glass, which learned potentials quenched from the melt and DFT then relaxed. One cell's values scatter about the glass's. Springs kept the hot anions from pairing. So fast a quench leaves more disorder than a real glass has, and the composition may really crystallise or unmix. VASP then calculated the cells in r²SCAN+rVV10 at one k-point, without spin. A cell counts as relaxed if no force is over 0.15 eV/Å. A learned potential proposes how the ions follow a strain or a field, and directions in which it slides are pinned. That can leave one cell's modulus a fifth too high. The moduli are Voigt's averages, an upper bound. Neighbours are counted within 1.32 times the cation's usual distance to its three nearest anions, and their means are over the cations. The mean bond length averages each kind of bond's median. The formation energy is from the elements' crystals and molecules, whose runs had their own cutoff and k-meshes, with no correction. The electrons' responses are plain r²SCAN's. The spectrum is of independent electrons on a finer mesh, with the empty bands raised by HSE06's shift. Tauc's line is fitted where α is 30,000 to 200,000 per cm, and no gap is given where it ends well below the cells' lowest transitions. The index is at 633 nm, from ε∞ in a finite field, with that spectrum's dispersion.", "check_against_measurements": {"summary": "Against measurements on dense films and bulk glasses of oxides and oxynitrides, this method's mean error, and its root-mean-square error in a change, were: density 1% low and 5% (45 cases); Young's modulus 18% low and 21% (29 cases); index 1% high and 3% (34 cases); dielectric constant κ 3% low and 37% (76 cases); Tauc gap 13% low and 23% (31 cases, and 1 with no value). Over amorphous materials of all sorts, they were 1% high and 2% for 50 bond lengths, and 1% high and 13% for 53 coordination numbers. No formation energy or thermal conductivity was compared.", "properties": {"density": {"bar": "met", "least_change_taken_as_resolved": "12%"}, "Young's modulus": {"bar": "missed, with an error in a change of 21% (23% among films), against a bar of 11% and 64% for predicting no change", "least_change_taken_as_resolved": "26%"}, "refractive index": {"bar": "missed, with an error in a change of 4.1% among films, against a bar of 3.5% and 19% for predicting no change", "least_change_taken_as_resolved": "7%"}, "dielectric constant κ": {"bar": "missed, with an error in a change of 37% (45% among films), against a bar of 15% and 90% for predicting no change", "least_change_taken_as_resolved": "57%"}, "Tauc gap": {"bar": "missed, with an error in a change of 23%, against a bar of 9% and 39% for predicting no change", "least_change_taken_as_resolved": "26%"}, "mean bond length": {"bar": "missed, with an error in a change of 2.7% among films, against a bar of 2% and 22% for predicting no change", "least_change_taken_as_resolved": "4%"}, "mean coordination number": {"bar": "missed, with an error in a change of 13% (15% among films), against a bar of 10% and 69% for predicting no change", "least_change_taken_as_resolved": "17%"}}}, "atoms_in_the_cell": {"Al": 4, "B": 6, "O": 67, "Si": 26}, "density_g_per_cm3": 2.193, "youngs_modulus_gpa": 53.36, "mean_coordination": 3.861, "mean_bond_length_angstrom": 1.604, "formation_energy_ev_per_atom": -2.914, "static_dielectric_constant": 3.949, "refractive_index": 1.469, "tauc_gap_ev": 7.234, "bulk_modulus_gpa": 34.318, "shear_modulus_gpa": 21.501, "electronic_dielectric_constant": 2.136, "hse06_gap_between_levels_at_gamma_ev": 6.25, "failures": [], "structure_from_the_learned_potential": {"cubic_cell_side_angstrom": 11.458, "positions_angstrom": {"Al": [[5.095, 6.627, 1.374], [3.732, 1.406, 9.121], [10.769, 0.916, 10.697], [0.436, 0.144, 7.919]], "B": [[6.735, 9.539, 5.686], [4.304, 10.916, 1.725], [2.504, 1.769, 7.041], [1.032, 11.331, 3.125], [1.31, 0.77, 0.862], [0.593, 6.445, 4.456]], "O": [[6.099, 0.603, 3.835], [7.68, 5.307, 9.976], [8.66, 4.295, 0.686], [4.355, 2.298, 4.621], [3.24, 10.722, 9.538], [3.553, 10.038, 7.022], [0.234, 0.206, 6.227], [4.104, 5.886, 2.556], [7.449, 7.89, 9.348], [9.829, 11.249, 0.076], [3.676, 11.29, 4.769], [1.724, 9.039, 11.101], [1.662, 6.058, 3.732], [10.508, 5.065, 10.412], [6.08, 6.221, 5.257], [1.94, 4.435, 11.414], [1.043, 11.271, 1.758], [10.852, 2.386, 4.991], [3.124, 2.885, 9.727], [7.909, 9.838, 1.17], [1.476, 2.071, 1.012], [6.574, 3.147, 10.929], [5.912, 9.157, 11.137], [8.307, 1.701, 4.564], [10.406, 2.513, 11.123], [11.292, 4.168, 1.408], [2.321, 3.924, 2.579], [8.855, 6.513, 5.586], [9.145, 4.023, 5.832], [10.482, 5.583, 7.625], [0.729, 10.217, 8.903], [3.648, 4.925, 4.852], [7.259, 0.724, 0.104], [1.965, 8.43, 2.25], [0.888, 10.206, 3.841], [5.35, 6.349, 9.346], [9.779, 3.378, 8.561], [7.945, 10.305, 9.96], [11.25, 5.565, 5.117], [1.983, 1.105, 8.116], [7.93, 1.615, 9.221], [6.281, 1.536, 6.271], [7.347, 8.44, 6.178], [2.894, 8.775, 4.735], [3.89, 1.914, 7.244], [5.615, 9.713, 8.635], [4.106, 6.325, 7.025], [0.398, 7.805, 4.46], [9.141, 1.55, 6.874], [5.491, 10.355, 1.983], [7.452, 10.709, 5.606], [10.557, 0.899, 8.908], [3.464, 8.124, 8.828], [5.428, 9.422, 5.283], [7.24, 6.087, 7.524], [5.326, 4.003, 6.503], [3.963, 0.673, 2.326], [6.132, 5.424, 0.659], [5.345, 1.158, 9.675], [0.87, 4.038, 8.912], [1.134, 1.067, 3.748], [3.835, 7.607, 0.541], [1.871, 2.218, 5.961], [3.374, 10.289, 0.966], [2.887, 5.56, 9.264], [6.242, 7.825, 1.966], [1.115, 0.305, 10.938]], "Si": [[4.013, 9.601, 8.509], [1.395, 3.69, 1.283], [8.276, 10.905, 0.002], [3.937, 6.569, 8.623], [5.003, 2.497, 6.103], [6.734, 9.265, 9.756], [7.1, 0.743, 5.082], [1.555, 8.734, 3.783], [7.226, 4.571, 11.371], [4.791, 5.421, 5.864], [2.981, 5.193, 3.389], [3.887, 9.832, 5.44], [9.273, 1.888, 8.427], [10.183, 4.025, 0.197], [6.725, 1.665, 10.344], [6.403, 9.214, 1.249], [10.792, 4.586, 8.886], [9.35, 2.459, 5.544], [2.788, 8.734, 0.877], [7.354, 6.826, 6.091], [0.632, 1.408, 5.24], [4.515, 0.875, 3.837], [9.948, 5.431, 6.073], [6.942, 6.388, 9.071], [1.699, 10.32, 10.157], [2.224, 4.202, 9.835]]}}, "structure_relaxed_by_dft": {"cubic_cell_side_angstrom": 11.435, "positions_angstrom": {"Al": [[5.087, 6.61, 1.376], [3.713, 1.383, 9.109], [10.757, 0.909, 10.663], [0.421, 0.129, 7.89]], "B": [[6.725, 9.529, 5.679], [4.29, 10.901, 1.714], [2.49, 1.772, 7.033], [1.034, 11.32, 3.118], [1.317, 0.761, 0.848], [0.586, 6.423, 4.435]], "O": [[6.075, 0.615, 3.817], [7.666, 5.267, 9.951], [8.645, 4.26, 0.693], [4.335, 2.313, 4.614], [3.239, 10.705, 9.521], [3.554, 10.036, 7.011], [0.233, 0.225, 6.2], [4.09, 5.852, 2.539], [7.449, 7.862, 9.36], [9.821, 11.23, 0.081], [3.656, 11.277, 4.747], [1.72, 9.008, 11.069], [1.64, 6.026, 3.687], [10.484, 5.057, 10.403], [6.072, 6.21, 5.24], [1.938, 4.433, 11.398], [1.027, 11.252, 1.749], [10.827, 2.408, 4.973], [3.116, 2.874, 9.701], [7.898, 9.814, 1.181], [1.508, 2.057, 0.981], [6.544, 3.131, 10.917], [5.904, 9.148, 11.123], [8.288, 1.71, 4.533], [10.41, 2.506, 11.089], [11.277, 4.135, 1.424], [2.333, 3.878, 2.585], [8.842, 6.518, 5.565], [9.108, 4.029, 5.828], [10.458, 5.578, 7.616], [0.733, 10.18, 8.865], [3.626, 4.94, 4.856], [7.242, 0.715, 0.117], [1.975, 8.422, 2.245], [0.908, 10.198, 3.842], [5.342, 6.339, 9.344], [9.753, 3.37, 8.542], [7.943, 10.286, 9.945], [11.228, 5.546, 5.108], [1.967, 1.094, 8.101], [7.909, 1.608, 9.211], [6.268, 1.537, 6.254], [7.318, 8.429, 6.197], [2.9, 8.751, 4.728], [3.882, 1.897, 7.233], [5.62, 9.682, 8.613], [4.117, 6.345, 7.02], [0.406, 7.787, 4.451], [9.109, 1.551, 6.849], [5.472, 10.334, 1.99], [7.451, 10.696, 5.585], [10.53, 0.888, 8.882], [3.454, 8.119, 8.826], [5.421, 9.42, 5.268], [7.227, 6.076, 7.511], [5.299, 4.005, 6.511], [3.943, 0.686, 2.306], [6.138, 5.422, 0.666], [5.325, 1.133, 9.664], [0.863, 4.018, 8.9], [1.144, 1.085, 3.733], [3.837, 7.582, 0.528], [1.859, 2.249, 5.961], [3.366, 10.268, 0.945], [2.874, 5.549, 9.238], [6.219, 7.809, 1.986], [1.113, 0.292, 10.9]], "Si": [[4.014, 9.589, 8.493], [1.405, 3.667, 1.285], [8.27, 10.883, 0.014], [3.929, 6.566, 8.619], [4.985, 2.497, 6.099], [6.732, 9.245, 9.743], [7.085, 0.749, 5.058], [1.56, 8.722, 3.777], [7.214, 4.545, 11.353], [4.781, 5.424, 5.86], [2.969, 5.167, 3.381], [3.881, 9.824, 5.426], [9.246, 1.88, 8.406], [10.171, 4.006, 0.208], [6.701, 1.649, 10.33], [6.389, 9.196, 1.263], [10.765, 4.576, 8.875], [9.323, 2.469, 5.522], [2.784, 8.708, 0.865], [7.342, 6.819, 6.08], [0.634, 1.434, 5.223], [4.49, 0.894, 3.819], [9.927, 5.428, 6.062], [6.934, 6.366, 9.062], [1.692, 10.288, 10.125], [2.219, 4.19, 9.819]]}}, "run_times": ["melt and quench on the learned potential PET-MAD-S 1.6 (with VASP's single points, to correct its pressure), 6 runs (98 to 103 atoms): 6,280 to 9,338 s each on 4 vCPUs (AMD EPYC).", "r²SCAN+rVV10 relaxation in VASP, 6 runs (98 to 103 atoms): 239 to 995 s each on 16 vCPUs (AMD EPYC, Intel Xeon).", "r²SCAN response to a field in VASP, 4 runs (98 to 103 atoms): 635 to 1,564 s each on 16 vCPUs (AMD EPYC, Intel Xeon).", "r²SCAN response to a field in VASP (again, by damped steps, as the Born charges had missed their sum rule), 2 runs (98 to 103 atoms): 983 to 3,842 s each on 16 vCPUs (AMD EPYC, Intel Xeon).", "r²SCAN+rVV10 force constants in VASP, 4 runs (98 to 103 atoms): 253 to 981 s each on 16 vCPUs (AMD EPYC).", "r²SCAN+rVV10 elastic constants in VASP, 6 runs (98 to 103 atoms): 817 to 1,053 s each on 16 vCPUs (AMD EPYC, Intel Xeon).", "HSE06 levels in VASP, 4 runs (98 to 103 atoms): 89 to 141 s each on 16 vCPUs (AMD EPYC, Intel Xeon).", "r²SCAN optical spectrum in VASP, 4 runs (98 to 103 atoms): 382 to 762 s each on 16 vCPUs (AMD EPYC, Intel Xeon)."]}